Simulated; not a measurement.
{"formula": "LiBaGaN2", "space_group": "C2/m", "property": "refractive index and optical absorption", "method": {"name": "r²SCAN by independent particles, moved to HSE06's gap, without excitons, local fields, phonons or spin–orbit coupling", "program": "dft", "known_error": "In our tests on 54 crystals with direct gaps over 1.2 eV, it missed the refractive index measured below the gap by 3% on average, while Abbe numbers were about a quarter too high, and absorption near the edge was often only half the measured."}, "notes": ["The onsets share the error of HSE06's gap. In our tests on 150 semiconductors to which it gave 1 to 4 eV, HSE06 missed the measured gap by 0.3 eV on average, and was up to about 1 eV too narrow in ionic ones.", "The remaining notes are on the crystal's structure and ground state.", "The gap in r²SCAN is typically 20 to 30% too narrow, by our tests."], "caution": "Some of these results are doubtful; see the notes after them.", "values": {"refractive_index_at_long_wavelengths": 2.47, "electronic_permittivity": 6.09, "refractive_index_at_589_nm": 2.73, "refractive_index_at_589_nm_by_polarisation": {"at 20° from a": 2.56, "at 11° from c": 2.74, "along b": 2.87}, "birefringence_at_long_wavelengths": 0.123, "birefringence_at_589_nm": 0.312, "abbe_number": null, "onset_of_direct_absorption_at_1_per_μm_eV": 1.96, "onset_above_band_gap_eV": 0.13, "onset_of_direct_absorption_at_10_per_μm_eV": 3.42, "direct_absorption_at_589_nm_per_μm": 2.1, "efficiency_of_an_ideal_solar_cell_0.5_μm_thick_by_direct_absorption_percent": 22.4}, "structure": {"cell": {"a": 10.931, "b": 3.463, "c": 7.66, "beta": 99.41}, "sites": [["Li", "4i", 0.1841, 0, 0.0461], ["Ba", "4i", 0.1567, 0, 0.6644], ["Ga", "4i", 0.4451, 0, 0.8343], ["N", "4i", 0.1189, 0, 0.2908], ["N", "4i", 0.3779, 0, 0.0703]], "relaxed_in": "r²SCAN", "starting_structure": "a calculated one from the Alexandria database"}, "ground_state": {"method": "r²SCAN", "program": "dft", "energy_above_hull_meV_per_atom": 53, "magnetic_order": "none"}, "notes_on_the_results": {"notes": ["Every transition is moved up by 0.58 eV, which makes the least direct gap 1.82 eV, as in HSE06. That is also its band gap.", "The transition across r²SCAN's least direct gap, at Γ, is allowed: its Kane energy 2|p|²/m is 1.02 eV, as a mean over polarisations.", "Some polarisation reaches 1 per μm at 1.84 eV, and at 2.40 eV all of them do, a spread of 0.56 eV. The first polarisation lies at 25° from a and the last at 36° from c, 89° apart.", "Up to 9 eV, the mean ε₂, smoothed by 0.1 eV, has a peak of 6.8 at 6.0 eV.", "Light of 589 nm lies above the direct gap, so the index there is the real part of a complex one, which we haven't tested and which can change fast with the wavelength. The mean index rises by 0.0664 from 656 to 486 nm, for an Abbe number of 26.0, which doesn't count, since the crystal absorbs at or near those wavelengths.", "Sunlight (AM1.5G) offers 19.0 mA/cm² above the band gap of 1.82 eV, of which a film 500 nm thick on a mirror, with no reflection at its front, absorbs 16.0. With only the radiative loss of a perfect absorber with that gap, a film's efficiency would be 22.4%."]}, "run_times": {"this_property": ["HSE06 single point with band energies (10 atoms, 128 k-points, bands at 2 k-points): 24 s on 16 vCPUs (Intel Xeon).", "r²SCAN single point with independent-particle optics (10 atoms, 120 k-points, 60-point k-mesh for the optics, 77 bands, k·p interpolation between the k-points): 43 s on 4 vCPUs (Intel Xeon).", "r²SCAN single point with independent-particle optics (10 atoms, 120 k-points, 1 k-point for the optics, 24 empty bands): 18 s on 4 vCPUs (Intel Xeon).", "Together these used 10 vCPU-minutes."]}}